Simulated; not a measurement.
{"formula": "TiCr2P3", "space_group": "Pm", "property": "orbital make-up of the electronic states", "method": {"name": "r²SCAN, with Löwdin's projections of the states", "program": "our DFT code", "known_error": "In our tests on 61 crystals, our DFT code and VASP agreed within 0.05 eV on a centre and 1 point on a share nine times in ten, but another choice of orbitals often changes a share by 10 to 60% of itself, and typically moves a centre by 0.1 eV, or by 0.3 for an early metal's d and 0.7 for a metal's p."}, "notes": ["Our DFT code projects the states on free atoms' orbitals, made orthogonal by Löwdin's method, and our own script averages over energy, so counts and shares are approximate.", "A shell's centre is the mean energy of the middle 80% of its filled states, over all its element's atoms, and its marks are the means around their 10% and 90% points. Its count includes its share of the bonds, so a formally empty shell has one too.", "Energies are from the Fermi level, and states are counted down to −17 eV. A shell may have gaps between its marks, so its centre is a mean and needn't be a level. Weight in a distant band can pull a mark far out, and the centre too.", "Densities of states are of both spins, and are converged to about 5%, except beside narrow peaks and in dips. Those at the Fermi level are averaged over about 0.1 eV, so beside a steep edge they take in its tail.", "The rest of the states lies in shells that aren't named, such as most elements' outer s, or in no orbital, as between the atoms. Most metals' empty p shells aren't projected on, so their neighbours' counts and shares take in part of that weight.", "The remaining notes are on the crystal's structure and ground state.", "r²SCAN puts the magnetic metals Cr, Fe and Co too low in energy beside many of their compounds, so one that has been made can seem unstable, most of all where that element is among its competing phases.", "r²SCAN can give a metal moments that are too large, or that the real one lacks, and can choose the wrong order.", "r²SCAN's large moments on Cr made several metals' volumes over 5% too large in our tests."], "caution": "The crystal's structure or ground state is in some doubt; see the notes after the results.", "values": {"filled_shells": {"Ti 3d": {"electrons_per_atom": 2.9, "centre_eV": -2.73, "lower_mark_eV": -7.0, "upper_mark_eV": -0.4}, "Cr 3d": {"electrons_per_atom": 5.0, "centre_eV": -2.58, "lower_mark_eV": -5.7, "upper_mark_eV": -0.8}, "P 3p": {"electrons_per_atom": 3.8, "centre_eV": -3.83, "lower_mark_eV": -5.8, "upper_mark_eV": -1.7}}, "states_at_the_fermi_level_per_eV_per_atom": 0.49, "mean_states_per_eV_per_atom_in_ranges_from_the_fermi_level": {"−1.5 to 0 eV": 0.51, "−0.3 to 0 eV": 0.41, "0 to 0.3 eV": 0.5, "0 to 1.5 eV": 0.69}, "shares_at_the_fermi_level_percent": {"Cr 3d": 46, "Ti 3d": 32, "P 3p": 15, "the rest": 7}, "states_at_the_fermi_level_per_eV_per_atom_of_its_element": {"Ti 3d": 0.93, "Cr 3d": 0.68, "P 3p": 0.15}}, "structure": {"cell": {"a": 5.759, "b": 3.502, "c": 17.777, "beta": 90.08}, "sites": [["Ti", "1a", 0, 0, 0], ["Ti", "1a", -0.0049, 0, 0.3358], ["Ti", "1a", 0, 0, 0.6678], ["Ti", "1a", 0.4973, 0, 0.6669], ["Cr", "1a", 0.4946, 0, 0.3268], ["Cr", "1a", 0.4977, 0, 1.0062], ["Cr", "1b", -0.0033, 0.5, 0.4951], ["Cr", "1b", 0.0033, 0.5, 0.166], ["Cr", "1b", -0.006, 0.5, 0.8393], ["Cr", "1b", 0.5032, 0.5, 0.5047], ["Cr", "1b", 0.4948, 0.5, 0.1684], ["Cr", "1b", 0.502, 0.5, 0.8308], ["P", "1a", 0.2445, 0, 0.7834], ["P", "1a", 0.2507, 0, 0.1161], ["P", "1a", 0.2646, 0, 0.4454], ["P", "1a", 0.736, 0, 0.8907], ["P", "1a", 0.7504, 0, 0.2189], ["P", "1a", 0.754, 0, 0.5518], ["P", "1b", 0.2438, 0.5, 0.6084], ["P", "1b", 0.2476, 0.5, 0.2788], ["P", "1b", 0.2688, 0.5, 0.9463], ["P", "1b", 0.7257, 0.5, 0.3885], ["P", "1b", 0.746, 0.5, 0.058], ["P", "1b", 0.7514, 0.5, 0.724]], "relaxed_in": "r²SCAN", "starting_structure": "a calculated one from the Materials Project"}, "ground_state": {"method": "r²SCAN", "program": "our DFT code", "energy_above_hull_meV_per_atom": 37, "magnetic_order": "antiferromagnetic"}, "notes_on_the_results": {"notes": ["Within 1.5 eV of the Fermi level the density of states, per eV and atom and averaged over about 0.1 eV, is highest (0.87) at the upper end of that range. Within 1.5 eV of the Fermi level it is lowest (0.34) at −0.45 eV.", "The remaining notes are on the crystal's structure and ground state.", "The crystal's relaxation moved far from the starting structure.", "The crystal's structure is within 0.1 Å of space group P2/m."]}, "run_times": {"this_property": ["Our DFT code, r²SCAN single point with density of states (48 atoms, 90 k-points, 456-point k-mesh for the density of states, spin-polarised): 18 min on 16 vCPUs (AMD EPYC)."]}}